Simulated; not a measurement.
{"subject": "InSb with Mg on 1.56% of the In sites (2.3×10²⁰ cm⁻³)", "series": ["Dopants on 1.56% of the In sites of InSb (2.3×10²⁰ cm⁻³)", "Mg on In in InSb"], "host": {"name": "InSb", "space_group": "F-43m", "conventional_vectors_ang": {"a": [6.521, 0.0, 0.0], "b": [0.0, 6.521, 0.0], "c": [0.0, 0.0, 6.521]}, "about": "Its lattice was relaxed beforehand in our DFT code, with r²SCAN+rVV10.", "conduction_edge_at": "Γ", "valence_edge_at": "Γ"}, "cell": {"about": "One neutral dopant in a periodic cell with the undoped lattice, so the dopants form an ordered array, all of them substitutional, with no pairs, clusters or compensating defects. It doesn't show whether so much can be dissolved, or how much of it would be active in a real sample. In particular, one neutral dopant can't form a negative DX centre by taking another's electron.", "formula": "In63Sb64Mg", "nearest_dopants_apart_ang": 18.4, "vectors_ang": [[0.0, 13.041, 13.041], [13.041, 0.0, 13.041], [13.041, 13.041, 0.0]]}, "structure": {"method": "r²SCAN in VASP 6.6.1 (our patched build), on a k-mesh of 3×3×3, through Γ, with our own optimiser. PBEsol first relaxed 6 starts with no symmetry in a cell of 64 atoms: the dopant on its site, with its neighbours moved out or in, with a bond broken in either of two ways, and shaken. r²SCAN then relaxed the lowest few there, each with the symmetry that it nearly had, and the best once more with no symmetry and a bond stretched. The lowest, and up to three others that might be lower at this concentration, were then relaxed in this cell. A form with less symmetry is taken only if it's lower by about 0.03 eV. In r²SCAN, a dopant whose valence differs from the replaced atom's began with a moment, and unless one is given lost it, or was lower without it. A hybrid's own relaxation, which wasn't run, might trap a carrier that this leaves free.", "site": "In site, beside 4 Sb", "point_group": "-43m", "keeps_the_site's_symmetry": true, "dopant's_move_ang": 0.0, "bonds_ang": ["Sb 2.778", "Sb 2.778", "Sb 2.778", "Sb 2.778"], "the_replaced_atom's_bonds_ang": ["Sb 2.824", "Sb 2.824", "Sb 2.824", "Sb 2.824"], "atoms_near_the_dopant_ang": ["Mg 0.000 0.000 0.000", "Sb 1.604 -1.604 -1.604", "Sb -1.604 -1.604 1.604", "Sb 1.604 1.604 1.604", "Sb -1.604 1.604 -1.604"]}, "lattice_strain": {"method": "r²SCAN in VASP 6.6.1 (our patched build): the doped cell's stress, less the undoped cell's and corrected for the plane waves' cutoff and the forces left on its atoms, over the host's stiffness. This is the strain that would free the cell, to first order, averaged over the dopant's orientations. It includes the free carriers' own effect. The bands below are at the undoped lattice, and the gap's further change is the undoped host's under this strain, in r²SCAN.", "known_error": "Against measured lattices, for 17 dopants in Si, Ge, diamond, GaAs, GaSb and two oxides, the median error in the strain over the dopants' density was 0.25 Å³, or 9%, with every sign right, which passed our check. In those oxides, Nb's in SrTiO₃ was 1% too large, and Sn's in In₂O₃ 37% too small. It has no layered host.", "mean_linear_strain_percent": -0.039, "linear_strain_over_the_dopants'_density_ang3": -1.75, "gap's_further_change_eV": 0.007}, "bands": {"method": "Each method is a self-consistent run in VASP 6.6.1 (our patched build) on the structure above, with a Gaussian smearing of 0.08 eV and no spin–orbit coupling. Our own script unfolds its orbitals by projecting them on the host's Bloch states. A doped cell's band edge is where most of the weight of the host's edge state has gone, so the dopant's own states may lie in the gap beyond it. Where the dopant splits degenerate states, an edge or valley is the mean of those that fold onto one k-point of the cell. Changes are from the same cell with no dopant, and an edge's own shift is against the mean potential at the cores of the host's atoms beyond the dopant's neighbours. A share on an atom is that of the weight within all the atoms' spheres. Carriers count as free where over half of their orbital (or 35%, if that gives a whole number of them) lies on the host's few states nearest the edge, or nearly all on its nearest dozen, and the edge itself holds some. Two filled orbitals that share one such state evenly count as one. The plane waves reach 330 eV, with the PAW files In_d_GW, Mg_GW and Sb_GW. The undoped host's Fermi surface for that many carriers comes from fine k-meshes of its primitive cell, in the same method, at 0 K, and gives the rigid bands' values. The unfolded band's shift and slope at 4 pairs of k-points then give the values with the dopant, and those with the same carriers in a uniform background in its place. Those points lie away from the array's Bragg planes, on HSE06's surface for the nearest of 0.5, 1, 2 or 3 carriers in the cell. An ordered array also slows an orbital just by mixing in the host's states that it folds nearby, as a random alloy wouldn't. So the slope is divided by that which the same mixture of up to 14 of the nearest would have in the rigid bands. The Fermi level and the edges keep the array's repulsion between those states, except among nearly level ones, whose mean is taken. The optical mass is ne²/ε₀ωp², with ωp unscreened, so a measured plasma edge lies lower by about √ε∞. It has no enhancement by phonons. None of these functionals has the carriers' dynamical screening, which narrows a real doped crystal's gap, and only the hybrid has part of their exchange. The absorption edge is the lowest vertical transition that the carriers don't block, whether or not it's allowed, with no excitons or band tails. The band that holds no carriers is taken to shift as its edge does. The array folds host states near the valence edge onto each other, and the dopant's self-consistent potential mixes them. The scattering potential is the root-mean-square matrix element between those that first become nearly level, about 0.18 eV from the edge and 0.42 Å⁻¹ apart, times the cell's volume. Where a second band is nearly level at the same wavevector, the mean includes the element with it too, which may be zero by symmetry. In the Born approximation the rate of scattering between them goes as its square. It isn't a mobility, and says nothing of scattering between other states. It's left out where the dopant mixes them strongly with further levels.", "known_error": "The masses missed our check against measured plasma energies: for 10 pairs of host and dopant, HSE06's median error was 32%, and the meta-GGAs' 19 to 34%. In HSE06, Mo in In₂O₃ got no mass, and counts as a miss. P in Ge was within 1%, Sn in In₂O₃ about 10% too light, C in GaAs 45% too heavy, and Nb in SrTiO₃ 65% too light. Two labs' masses for Al in ZnO themselves differ by a factor of 1.8. The rise of the absorption edge, or of the Fermi level over the valence edge, missed our check: for 10 donors in oxides and GaN, HSE06's was always above the measured one, by a median of 0.24 eV, or 82%, and the meta-GGAs' by 0.23 to 0.29 eV. It had the right order in 39 of the 41 pairs of one lab's samples that differ by over 0.05 eV. The gap's narrowing by carriers missed our check: for Si in β-Ga₂O₃ and Zn in GaAs, HSE06 gave only about 12% of that inferred from measurements, and the meta-GGAs about 5%. In our tests on F in ZnO and Al in Si, a cutoff of 620 eV with finer grids moved the meta-GGAs' change of gap, Fermi level and mass by at most 1%. For Al in 54 atoms of Si, a finer k-mesh moved HSE06's by 3%, 1% and under 1%. The array's shape matters. For 147 dopants in two shapes of cell, scaled to one concentration, r²SCAN's change of gap differed by a median of 0.012 eV (28% of it), and for one in ten by over 0.04 eV, or more than its own size. Between two shapes of cell, for 120 donors and acceptors in r²SCAN, the dopant's effect on the Fermi level differed by a median of 0.006 eV (2% of its depth), and for one in ten by over 0.04 eV (9%). Its effect on the mass differed by under 4% of the mass for nine in ten. ", "r²SCAN, a meta-GGA": {"k_mesh": "3×3×3, through Γ", "spin": "It was run without spin.", "outcome": "Each dopant gives 1 free hole to the host's valence band, or 2.3×10²⁰ cm⁻³.", "gap_change_eV": 0.029, "conduction_edge": {"shift_eV": 0.046, "weight_kept_percent": 98, "on_the_dopant_percent": 0.1}, "valence_edge": {"shift_eV": 0.017, "weight_kept_percent": 99, "on_the_dopant_percent": 0.1}, "free_holes": {"with_the_dopant": {"fermi_level_below_the_valence_edge_eV": 0.125, "fermi_level_below_the_conduction_edge_eV": 0.259, "absorption_edge's_rise_eV": 0.273, "optical_mass_in_electron_masses": 0.361, "unscreened_plasma_energy_eV": 0.928}, "undoped_in_a_uniform_background": {"gap_change_eV": 0.002, "fermi_level_below_the_valence_edge_eV": 0.127, "absorption_edge's_rise_eV": 0.249, "optical_mass_in_electron_masses": 0.355, "unscreened_plasma_energy_eV": 0.936}, "undoped_with_rigid_bands": {"fermi_level_below_the_valence_edge_eV": 0.128, "absorption_edge's_rise_eV": 0.248, "optical_mass_in_electron_masses": 0.354, "unscreened_plasma_energy_eV": 0.937, "states_at_the_fermi_level_per_eV_cm3": 2.7e+21}, "rigid_bands'_change_with_spin_orbit_coupling": {"fermi_level's_depth_eV": 0.124, "optical_mass_percent": 22}}, "band_at_the_fermi_surface": {"slope_over_the_undoped_band's": 0.98, "at_each_pair_of_k_points": [0.98, 0.98, 0.98, 0.98], "with_only_the_seven_nearest_put_down_to_the_array": 0.98, "with_the_array's_own_slowing": 0.98, "weight_kept_percent": 99, "on_the_dopant_percent": 0.1, "on_the_replaced_atom_when_undoped_percent": 0.3}, "scattering_potential_for_holes_eV_ang3": 28.0}, "TASK, a meta-GGA made for band gaps": {"k_mesh": "3×3×3, through Γ", "spin": "It was run without spin.", "outcome": "Each dopant gives 1 free hole to the host's valence band, or 2.3×10²⁰ cm⁻³.", "gap_change_eV": 0.037, "conduction_edge": {"shift_eV": 0.054, "weight_kept_percent": 97, "on_the_dopant_percent": 0.1}, "valence_edge": {"shift_eV": 0.017, "weight_kept_percent": 99, "on_the_dopant_percent": 0.1}, "free_holes": {"with_the_dopant": {"fermi_level_below_the_valence_edge_eV": 0.131, "absorption_edge's_rise_eV": 0.286, "optical_mass_in_electron_masses": 0.35, "unscreened_plasma_energy_eV": 0.942}, "undoped_in_a_uniform_background": {"gap_change_eV": 0.002, "fermi_level_below_the_valence_edge_eV": 0.134, "absorption_edge's_rise_eV": 0.254, "optical_mass_in_electron_masses": 0.344, "unscreened_plasma_energy_eV": 0.951}, "undoped_with_rigid_bands": {"fermi_level_below_the_valence_edge_eV": 0.134, "absorption_edge's_rise_eV": 0.252, "optical_mass_in_electron_masses": 0.343, "unscreened_plasma_energy_eV": 0.952, "states_at_the_fermi_level_per_eV_cm3": 2.6e+21}}, "band_at_the_fermi_surface": {"slope_over_the_undoped_band's": 0.98, "at_each_pair_of_k_points": [0.98, 0.98, 0.98, 0.98], "with_only_the_seven_nearest_put_down_to_the_array": 0.98, "with_the_array's_own_slowing": 0.98, "weight_kept_percent": 99, "on_the_dopant_percent": 0.1, "on_the_replaced_atom_when_undoped_percent": 0.3}, "scattering_potential_for_holes_eV_ang3": 25.0}, "LAK, a meta-GGA made for gaps and bonding": {"k_mesh": "3×3×3, through Γ", "spin": "It was run without spin.", "outcome": "Each dopant gives 1 free hole to the host's valence band, or 2.3×10²⁰ cm⁻³.", "gap_change_eV": 0.023, "conduction_edge": {"shift_eV": 0.042, "weight_kept_percent": 98, "on_the_dopant_percent": 0.1}, "valence_edge": {"shift_eV": 0.019, "weight_kept_percent": 99, "on_the_dopant_percent": 0.1}, "free_holes": {"with_the_dopant": {"fermi_level_below_the_valence_edge_eV": 0.123, "absorption_edge's_rise_eV": 0.26, "optical_mass_in_electron_masses": 0.368, "unscreened_plasma_energy_eV": 0.919}, "undoped_in_a_uniform_background": {"gap_change_eV": -0.001, "fermi_level_below_the_valence_edge_eV": 0.126, "absorption_edge's_rise_eV": 0.238, "optical_mass_in_electron_masses": 0.361, "unscreened_plasma_energy_eV": 0.928}, "undoped_with_rigid_bands": {"fermi_level_below_the_valence_edge_eV": 0.126, "absorption_edge's_rise_eV": 0.239, "optical_mass_in_electron_masses": 0.361, "unscreened_plasma_energy_eV": 0.928, "states_at_the_fermi_level_per_eV_cm3": 2.8e+21}}, "band_at_the_fermi_surface": {"slope_over_the_undoped_band's": 0.98, "at_each_pair_of_k_points": [0.98, 0.98, 0.98, 0.98], "with_only_the_seven_nearest_put_down_to_the_array": 0.98, "with_the_array's_own_slowing": 0.98, "weight_kept_percent": 99, "on_the_dopant_percent": 0.1, "on_the_replaced_atom_when_undoped_percent": 0.3}, "scattering_potential_for_holes_eV_ang3": 27.0}, "no_result": {"HSE06": "It wasn't run in this cell."}}, "run_times": ["PBEsol relaxation of a doped cell in VASP, 6 runs (64 atoms): 314 to 726 s each on 8 vCPUs (AMD EPYC).", "r²SCAN relaxation of a doped cell in VASP, 3 runs (64 to 128 atoms): 655 to 3,304 s each on 32 vCPUs (AMD EPYC, Intel Xeon).", "r²SCAN bands of the doped cell in VASP (128 atoms): 5,427 s on 32 vCPUs (AMD EPYC).", "r²SCAN bands of the undoped cell in VASP (128 atoms): 4,137 s on 32 vCPUs (Intel Xeon).", "r²SCAN bands of the undoped cell with carriers in a uniform background in VASP (128 atoms): 5,134 s on 32 vCPUs (AMD EPYC).", "TASK bands of the doped cell in VASP (128 atoms): 3,597 s on 32 vCPUs (AMD EPYC).", "TASK bands of the undoped cell in VASP (128 atoms): 6,245 s on 32 vCPUs (AMD EPYC).", "TASK bands of the undoped cell with carriers in a uniform background in VASP (128 atoms): 5,034 s on 32 vCPUs (Intel Xeon).", "LAK bands of the doped cell in VASP (128 atoms): 3,909 s on 32 vCPUs (Intel Xeon).", "LAK bands of the undoped cell in VASP (128 atoms): 3,993 s on 32 vCPUs (AMD EPYC).", "LAK bands of the undoped cell with carriers in a uniform background in VASP (128 atoms): 6,050 s on 32 vCPUs (AMD EPYC).", "r²SCAN stress of the doped cell in VASP (128 atoms): 5,354 s on 32 vCPUs (AMD EPYC).", "r²SCAN stress of the undoped cell in VASP (128 atoms): 5,596 s on 32 vCPUs (AMD EPYC)."]}